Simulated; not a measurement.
{"formula": "Ni5Cu2Zn2", "space_group": "C2/m", "property": "Bader charges", "method": {"name": "r²SCAN, with Bader's analysis of the density", "program": "our DFT code", "known_error": "In our tests on over 100 crystals, our DFT code's and VASP's mean charges of an element differed by 0.01 e in the median, and by about 0.3 e at most, in perchlorates, where our DFT code's match a calculation with all the electrons."}, "notes": ["A Bader charge is not an oxidation state: in a salt it's usually smaller, and in an alloy it also counts how the atoms share the space.", "Our own script averages the atoms' charges, and gives any maximum of the density on a bond between two like atoms of a non-metal or metalloid to those atoms.", "Electrons between the atoms, as in an electride, count as an atom's unless the density has a maximum there."], "caution": "The crystal's structure or ground state is in some doubt; see the notes after the results.", "values": {"mean_charges_e": {"Ni": -0.11, "Cu": -0.02, "Zn": 0.28}, "mean_basin_volumes_Å3": {"Ni": 11.3, "Cu": 11.1, "Zn": 10.8}}, "structure": {"cell": {"a": 10.681, "b": 3.544, "c": 5.591, "beta": 108.71}, "sites": [["Ni", "2a", 0, 0, 0], ["Ni", "4i", 0.1117, 0, 0.6721], ["Ni", "4i", 0.3305, 0, 0.0009], ["Cu", "4i", 0.2234, 0, 0.3292], ["Zn", "4i", 0.4454, 0, 0.6737]], "relaxed_in": "r²SCAN", "starting_structure": "a calculated one from the Alexandria database"}, "ground_state": {"method": "r²SCAN", "program": "our DFT code", "energy_above_hull_meV_per_atom": 46, "magnetic_order": "ferromagnetic", "kind_of_order_is_decided_in_this_method": false}, "notes_on_the_results": {"notes": ["The remaining notes are on the crystal's structure and ground state.", "The magnetic order is undecided, since the lowest states are too close to rank with confidence. DFT often gives a metal weak moments that the real one lacks, so this one's may not be real."]}, "run_times": {"this_property": ["Our DFT code, r²SCAN single point with Bader charges (9 atoms, 960 k-points, spin-polarised): 92 s on 16 vCPUs (AMD EPYC)."]}}